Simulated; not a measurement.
{"formula": "Ag2Nb(S2)(P2S6)", "space_group": "Pnma", "property": "the band gap in LAK, TASK, mTASK or HLE17, semilocal stand-ins for a hybrid", "method": {"name": "a meta-GGA made for gaps, starting from the crystal as relaxed in r²SCAN", "program": "VASP 6.6.1", "settings": {"functional": "mTASK"}, "run_in": "mTASK", "in_general": "Each meta-GGA is self-consistent on the ground state's structure and magnetic order, without spin–orbit coupling. Against measured gaps, our mean signed errors for s–p semiconductors and for insulators over 4.5 eV were: TASK +0.1 and −0.5 eV, mTASK +0.4 and +0.5, LAK −0.2 and −2.4, HLE17 −0.3 and −1.7, and r²SCAN −0.6 and −2.5. All were low for oxides with empty d shells, and TASK averaged −0.7 in oxides and fluorides. VASP gives the levels, and our own scripts find the band edges. Any check in GPAW calls Libxc through a wrapper of our own for LAK and HLE17, and makes some of its PAW files afresh."}, "structure": {"cell": {"a": 12.395, "b": 26.633, "c": 6.813}, "sites": [["Ag", "8d", 0.0819, 0.0552, -0.0039], ["Ag", "8d", 0.1559, 0.0395, 0.5436], ["Nb", "8d", 0.1385, 0.696, 0.9753], ["P", "8d", 0.1128, 0.6064, 0.3172], ["P", "8d", 0.1646, 0.6073, 0.6352], ["S", "4c", 0.0268, 0.25, 0.049], ["S", "4c", 0.1963, 0.25, 0.5051], ["S", "4c", 0.2911, 0.25, 0.7453], ["S", "4c", 0.4335, 0.25, 0.2084], ["S", "8d", 0.0136, 0.6644, 0.2591], ["S", "8d", 0.0284, 0.6215, 0.7892], ["S", "8d", 0.0373, 0.538, 0.2902], ["S", "8d", 0.2469, 0.541, 0.6813], ["S", "8d", 0.2373, 0.166, 0.1872], ["S", "8d", 0.2475, 0.6206, 0.1576]], "relaxed_in": "r²SCAN", "starting_structure": "a measured one from the Crystallography Open Database"}, "values": {"band_gap_in_mTASK_in_eV": 2.47, "excess_of_the_least_direct_gap_over_the_band_gap_in_mTASK_in_eV": 0}, "notes_on_the_results": {"notes": ["Band gap in mTASK, by VASP, on the structure that r²SCAN gave: 2.47 eV, direct, at Γ.", "Band gap in r²SCAN itself, by our DFT code in the ground state: 1.91 eV, indirect, from Γ to a point near k = (0, 0, 0.17). Here k is in the reciprocal axes of the conventional cell."]}, "run_times": {"this_calculation": ["VASP, mTASK ground state and band-edge search (104 atoms, 6 k-points): 7.6 h on 60 vCPUs (AMD EPYC)."]}}